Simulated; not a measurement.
{"formula": "Sr2Co2O5", "space_group": "P1", "property": "band gap", "method": {"name": "HSE06, without phonons or spin–orbit coupling", "program": "dft", "known_error": "In our tests on 44 magnetic insulators of 3d metals, HSE06 missed the measured gap, mostly an edge of absorption, by 0.7 eV on average, and was usually too wide."}, "notes": ["The least direct gap is taken within one spin.", "HSE06 can hold up moments and open a false gap in a compound that is really a metal, as many with one d electron or a mixed valence are.", "Coordinates of k are in the reciprocal axes of the conventional cell.", "The remaining notes are on the crystal's structure and ground state.", "r²SCAN+U can choose the wrong magnetic order, or give one to a crystal that really has none."], "caution": "The crystal's structure or ground state is in some doubt; see the notes after the results.", "structure": {"cell": {"a": 5.385, "b": 5.498, "c": 8.835, "alpha": 107.34, "beta": 107.31, "gamma": 91.47}, "sites": [["Sr", "1a", 0, 0, 0], ["Sr", "1a", 0.2212, 0.2404, 0.4423], ["Sr", "1a", 0.4985, 0.5211, -0.0005], ["Sr", "1a", 0.7234, 0.7201, 0.4436], ["Co", "1a", 0.1082, 0.6208, 0.2221], ["Co", "1a", 0.3961, 0.9349, 0.7247], ["Co", "1a", 0.6076, 0.1202, 0.2208], ["Co", "1a", 0.895, 0.3051, 0.7177], ["O", "1a", 0.2374, 0.7257, 0.5124], ["O", "1a", 0.2501, 0.2496, 0.7212], ["O", "1a", 0.3457, 0.3784, 0.2117], ["O", "1a", 0.369, 0.8794, 0.2308], ["O", "1a", 0.4618, 0.9567, 0.946], ["O", "1a", 0.7391, 0.2847, 0.4977], ["O", "1a", 0.7492, 0.9851, 0.7213], ["O", "1a", 0.8495, 0.3586, 0.2121], ["O", "1a", 0.8735, 0.8658, 0.2312], ["O", "1a", 0.9511, 0.5135, 0.9293]], "relaxed_in": "r²SCAN+U (U = 2.3 eV on Co)", "starting_structure": "a calculated one from the Materials Project"}, "values": {"band_gap_eV": 1.68, "gap_type": "indirect", "valence_top_at": "zone-boundary point k = (0, 0.5, −0.5)", "conduction_bottom_at": "zone-boundary point k = (0.5, 0.5, −0.5)", "least_direct_gap_eV": 2.06, "least_direct_gap_at": "zone-boundary point k = (0.5, 0.5, −0.5)", "sizes_of_the_largest_moments_within_atomic_spheres_μB": {"Co": 2.94, "O": 0.3}}, "measured": ["Measured on SrCoO2.5 (Ima2): ordered moment 3.12 μB (for Co, give or take 0.13, the larger of two, on the octahedral site, at 10 K, by neutron diffraction, on a powder)."], "ground_state": {"method": "r²SCAN+U", "program": "dft", "energy_above_hull_meV_per_atom": 17, "band_gap_eV": 0.37, "magnetic_order": "ferrimagnetic", "kind_of_order_is_decided_in_this_method": false}, "notes_on_the_results": {"notes": ["Both edges belong to the minority spin.", "The remaining notes are on the crystal's structure and ground state.", "Another structure of this formula, one from the Materials Project in space group Pnma, lies 15 meV per atom below the crystal."]}, "run_times": {"this_property": ["HSE06 single point with band energies (18 atoms, 40 k-points, bands at 4 k-points, spin-polarised): 2.8 min on 16 vCPUs (Intel Xeon)."]}}